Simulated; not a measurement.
{"formula": "Sc5As2Se2", "space_group": "Cmce", "property": "Bader charges", "method": {"name": "r²SCAN, with Bader's analysis of the density", "program": "our DFT code", "known_error": "In our tests on over 100 crystals, our DFT code's and VASP's mean charges of an element differed by 0.01 e in the median, and by about 0.3 e at most, in perchlorates, where our DFT code's match a calculation with all the electrons."}, "notes": ["Sites are numbered by element in the order of the structure's list, and are given only where an element's atoms differ by 0.05 e or more.", "A Bader charge is not an oxidation state: in a salt it's usually smaller, and in an alloy it also counts how the atoms share the space.", "Our own script averages the atoms' charges, and gives any maximum of the density on a bond between two like atoms of a non-metal or metalloid to those atoms.", "Electrons between the atoms, as in an electride, count as an atom's unless the density has a maximum there."], "caution": "The crystal's structure or ground state is in some doubt; see the notes after the results.", "values": {"mean_charges_e": {"Sc": 1.43, "As": -1.94, "Se": -1.64}, "charges_of_unlike_sites_e": {"Sc1": 1.39, "Sc2": 1.44}, "mean_basin_volumes_Å3": {"Sc": 12.2, "As": 27.6, "Se": 30.4}}, "structure": {"cell": {"a": 13.522, "b": 7.227, "c": 7.246}, "sites": [["Sc", "4a", 0, 0, 0], ["Sc", "16g", 0.1325, 0.1553, 0.3452], ["As", "8f", 0, 0.1481, 0.6461], ["Se", "8d", 0.2002, 0, 0]], "relaxed_in": "r²SCAN", "starting_structure": "a calculated one from the Alexandria database"}, "ground_state": {"method": "r²SCAN", "program": "our DFT code", "energy_above_hull_meV_per_atom": 132, "magnetic_order": "antiferromagnetic"}, "notes_on_the_results": {"notes": ["The remaining notes are on the crystal's structure and ground state.", "DFT often gives a metal weak moments that the real one lacks, so this one's may not be real."]}, "run_times": {"this_property": ["Our DFT code, r²SCAN single point with Bader charges (36 atoms, 150 k-points, spin-polarised): 3.2 min on 16 vCPUs (AMD EPYC)."]}}